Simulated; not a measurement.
{"formula": "SrRuO4F", "space_group": "C2/m", "property": "Bader charges", "method": {"name": "r²SCAN, with Bader's analysis of the density", "program": "our DFT code", "known_error": "In our tests on over 100 crystals, our DFT code's and VASP's mean charges of an element differed by 0.01 e in the median, and by about 0.3 e at most, in perchlorates, where our DFT code's match a calculation with all the electrons."}, "notes": ["Sites are numbered by element in the order of the structure's list, and are given only where an element's atoms differ by 0.05 e or more.", "A Bader charge is not an oxidation state: in a salt it's usually smaller, and in an alloy it also counts how the atoms share the space.", "Our own script averages the atoms' charges, and gives any maximum of the density on a bond between two like atoms of a non-metal or metalloid to those atoms.", "The remaining notes are on the crystal's structure and ground state.", "r²SCAN can choose the wrong magnetic order, or give one to a crystal that really has none."], "caution": "The crystal's structure or ground state is in some doubt; see the notes after the results.", "structure": {"cell": {"a": 8.531, "b": 7.898, "c": 7.286, "beta": 99.05}, "sites": [["Sr", "4i", 0.1995, 0, 0.1509], ["Ru", "4i", 0.3238, 0, 0.7306], ["O", "4i", 0.2156, 0, 0.5131], ["O", "4i", 0.4826, 0, 0.3159], ["O", "8j", 0.1681, 0.3215, 0.128], ["F", "4i", 0.0748, 0, 0.8254]], "relaxed_in": "r²SCAN", "starting_structure": "a calculated one from the Alexandria database"}, "values": {"mean_charges_e": {"Sr": 1.72, "Ru": 2.34, "O": -0.81, "F": -0.81}, "charges_of_unlike_sites_e": {"O1": -0.77, "O2": -0.78, "O3": -0.85}, "mean_basin_volumes_Å3": {"Sr": 17.2, "Ru": 11.2, "O": 17.6, "F": 16.3}}, "ground_state": {"method": "r²SCAN", "program": "our DFT code", "energy_above_hull_meV_per_atom": 147, "magnetic_order": "antiferromagnetic"}, "notes_on_the_results": {"notes": ["The basins leave out 5% of the cell, where the density is under 0.001 electrons per bohr³.", "The remaining notes are on the crystal's structure and ground state.", "The crystal's relaxation moved far from the starting structure.", "Against the structure on which the magnetic orders were first compared, the lowest one's relaxation strains the crystal by up to 1.4% and shifts atoms by up to 0.09 Å.", "Without a U, the gap in r²SCAN of a compound with moments on an open d shell can be several times too narrow.", "The ground state leaves out spin–orbit coupling, which is strong on Ru, and can change or remove the moments, and with them the order and any gap."]}, "run_times": {"this_property": ["Our DFT code, r²SCAN single point with Bader charges (28 atoms, 96 k-points, spin-polarised): 70 s on 16 vCPUs (AMD EPYC)."]}}